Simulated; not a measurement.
{"formula": "ThTe2I2", "space_group": "C2/m", "property": "band gap under pressure", "method": {"name": "r²SCAN+rVV10, from cells of slightly less and more volume with the shape and atoms relaxed, at 0 K", "program": "dft", "known_error": "In our tests of r²SCAN on nine mostly stiff crystals without moments, the gap's dE/d ln V was on average 1.0 eV from the measured one and its dE/dP 7 meV per GPa, though a soft crystal's error per GPa can be many times that."}, "notes": ["Its molecules, chains or layers are only weakly bound to one another, so the modulus, and any slope per GPa, is rough.", "The slopes leave out spin–orbit coupling, which can change them."], "caution": "The crystal's structure or ground state is in some doubt; see the notes after the results.", "structure": {"cell": {"a": 7.665, "b": 14.416, "c": 7.758, "beta": 110.69}, "sites": [["Th", "4g", 0, 0.1422, 0], ["Te", "4i", 0.1324, 0, 0.3424], ["Te", "4i", 0.3438, 0, 0.1214], ["I", "8j", 0.2294, 0.2081, 0.7451]], "relaxed_in": "r²SCAN+rVV10", "starting_structure": "a measured one from the Crystallography Open Database"}, "values": {"gap_slope_with_pressure_meV_per_GPa": -243, "gap_slope_with_log_volume_eV": 3.72, "least_direct_gap_slope_with_log_volume_eV": 3.35, "hydrostatic_bulk_modulus_GPa": 15.3}, "ground_state": {"method": "r²SCAN+rVV10", "program": "dft", "energy_above_hull_meV_per_atom": 0, "band_gap_eV": 0.99, "band_gap_with_spin_orbit_eV": 0.91, "magnetic_order": "none"}, "notes_on_the_results": {"notes": ["With 2% less and more volume (steps of 0.02 in ln V), and the shape and atoms relaxed, the pressure changes by +0.33 and −0.28 GPa, which is a bulk modulus of 15.3 GPa. Each 1% of volume changes a by 0.32%, b by 0.09% and c by 0.45%, and the angles too.", "The r²SCAN+rVV10 gap changes by −77 meV when squeezed and by +72 meV when stretched, so dE/d ln V is 3.72 eV and dE/dP is −243.0 meV per GPa.", "The least direct gap changes by −70 meV when squeezed and by +64 meV when stretched, so its dE/d ln V is 3.35 eV and its dE/dP is −218.9 meV per GPa.", "The remaining notes are on the crystal's structure and ground state.", "At its size, the gap in r²SCAN+rVV10 is typically 20 to 40% too narrow, by our tests, and can be under half the real one."]}, "run_times": {"this_property": ["r²SCAN+rVV10 relaxation in a fixed cell, 7 runs (10 atoms, 108 k-points): from 14 s (1 step) to 38 s (5 steps) on 16 vCPUs (AMD EPYC), summing to 3.2 min.", "r²SCAN+rVV10 single point with band energies, 3 runs (10 atoms, bands at 36 k-points): from 10 s (3×3×3 k-mesh) to 14 s (4×4×4 k-mesh) on 16 vCPUs (AMD EPYC), summing to 35 s.", "Together these used 60 vCPU-minutes."]}}